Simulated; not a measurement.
{"series": "A molecule breaks one of a surface atom's bonds (the etchant: HF; the surface: Si(100)-(2×1), with one NH₂ and one H on each dimer, and every NH₂ on the same side of the row; the site: 1; the bond: to *SiH (a dimer bond); the atom's end groups: (NH₂); the atom's bonds to the solid: 3)", "what_changes": "the proton's relay", "about": "These values are gathered from the members' own records, and the series may have further members that aren't given here. A pair of members is compared in the methods that have both. The methods disagree on it if two put it in opposite orders, each by more than any stated margin, and it's otherwise too close to tell if one is within that margin. Signs are counted likewise. A percentage is null where the mean size is within the margin. Agreement between methods doesn't show that they're right.", "quantities": [{"quantity": "the adsorption energy, in eV", "methods_and_checks": [{"for": ["HF", "H₂O"], "about": "Plane-wave PAW DFT on slabs in VASP 6.6.1, with no zero-point terms. A learned potential proposed the structures, r²SCAN+rVV10 converged them, and any other method is a single point on those. Where 17 saddles from the same search were set against experiments, mostly for small molecules on silicon and metals, r²SCAN+rVV10's energy from the gas was off by 0.38 eV on average (70% of their mean size), and too low in 16. Against seven measured activation energies of eliminations from silanes, halodisilanes and germanes in the gas, r²SCAN+rVV10 with zero-point terms was off by 0.18 eV on average (8%), and missed our mark on the changes between like reactions (0.28 eV off, or about 100% of their mean size). On those molecules ωB97M-V (7%) and CCSD(T) (5%) met our marks. The highest step of one atom's removal didn't predict the measured activation energies of eight whole etches of Si and SiO₂, and missed our mark. Three of those, all by halogens or their atoms, had a stage for which no path to a stable product was found, and the other five were off by 0.8 eV on average (about 80%). These checks, and any counts of repeated searches, are from calculations in our DFT code, another code. The quickest 26 of 28 steps that were searched afresh in both codes had the same sort of outcome, though in one a search found only a part of the path. Their r²SCAN+rVV10 barriers and other energies differed by a mean 0.018 eV (under 2%), and by at most 0.05 eV but for two reaction energies (0.13 and 0.28 eV), whose searches probably found different products. The other 2 weren't compared. RPBE has no dispersion term, so can put a state that dispersion binds, as it does a large adsorbed molecule, far too high. The methods' agreement is therefore also counted without it. A value “on a cluster” is a hybrid's on the slab, corrected to the named method on a cluster that is cut from it, and so isn't independent of that hybrid's."}, {"for": ["none"], "about": "Plane-wave PAW DFT on slabs in VASP 6.6.1, with no zero-point terms. A learned potential proposed the structures, r²SCAN+rVV10 converged them, and any other method is a single point on those. Where 17 saddles from the same search were set against experiments, mostly for small molecules on silicon and metals, r²SCAN+rVV10's energy from the gas was off by 0.38 eV on average (70% of their mean size), and too low in 16. Against seven measured activation energies of eliminations from silanes, halodisilanes and germanes in the gas, r²SCAN+rVV10 with zero-point terms was off by 0.18 eV on average (8%), and missed our mark on the changes between like reactions (0.28 eV off, or about 100% of their mean size). On those molecules ωB97M-V (7%) and CCSD(T) (5%) met our marks. The highest step of one atom's removal didn't predict the measured activation energies of eight whole etches of Si and SiO₂, and missed our mark. Three of those, all by halogens or their atoms, had a stage for which no path to a stable product was found, and the other five were off by 0.8 eV on average (about 80%). These checks, and any counts of repeated searches, are from calculations in our DFT code, another code. The quickest 26 of 28 steps that were searched afresh in both codes had the same sort of outcome, though in one a search found only a part of the path. Their r²SCAN+rVV10 barriers and other energies differed by a mean 0.018 eV (under 2%), and by at most 0.05 eV but for two reaction energies (0.13 and 0.28 eV), whose searches probably found different products. The other 2 weren't compared. RPBE has no dispersion term, so can put a state that dispersion binds, as it does a large adsorbed molecule, far too high. The methods' agreement is therefore also counted without it."}], "members": [{"member": "HF", "note": "Its own record lists a doubt. Its path starts with one bond already parted, for which no saddle was located.", "r²SCAN+rVV10": -1.7, "HSE06-D3(BJ)": -1.55, "rev-vdW-DF2": -1.64, "RPBE": -0.94, "ωB97M-V on a cluster": -1.52}, {"member": "H₂O", "note": "Its own record lists a doubt.", "r²SCAN+rVV10": -1.44, "HSE06-D3(BJ)": -1.33, "rev-vdW-DF2": -1.37, "RPBE": -0.6, "ωB97M-V on a cluster": -1.28}, {"member": "none", "r²SCAN+rVV10": -0.8, "HSE06-D3(BJ)": -0.74, "rev-vdW-DF2": -0.77, "RPBE": -0.48}], "agreement": {"margin": 0.03, "all methods but RPBE and ωB97M-V on a cluster": {"on_each_member's_sign": {"agree": 3, "disagree": 0}, "on_each_pair's_order": {"agree": 3, "disagree": 0}}, "all methods": {"on_each_member's_sign": {"agree": 3, "disagree": 0}, "on_each_pair's_order": {"agree": 3, "disagree": 0}}, "HSE06-D3(BJ) against r²SCAN+rVV10": {"on_each_member's_sign": {"agree": 3, "disagree": 0}, "on_each_pair's_order": {"agree": 3, "disagree": 0}, "mean_difference": 0.107, "mean_absolute_difference_as_percent_of_the_mean_size": 8.1, "mean_absolute_difference_in_changes_between_members_as_percent_of_their_mean_size": 10.0}, "rev-vdW-DF2 against r²SCAN+rVV10": {"on_each_member's_sign": {"agree": 3, "disagree": 0}, "on_each_pair's_order": {"agree": 3, "disagree": 0}, "mean_difference": 0.0533, "mean_absolute_difference_as_percent_of_the_mean_size": 4.1, "mean_absolute_difference_in_changes_between_members_as_percent_of_their_mean_size": 4.4}, "RPBE against r²SCAN+rVV10": {"on_each_member's_sign": {"agree": 3, "disagree": 0}, "on_each_pair's_order": {"agree": 3, "disagree": 0}, "mean_difference": 0.64, "mean_absolute_difference_as_percent_of_the_mean_size": 48.7, "mean_absolute_difference_in_changes_between_members_as_percent_of_their_mean_size": 57.8}, "ωB97M-V on a cluster against r²SCAN+rVV10": {"on_each_member's_sign": {"agree": 2, "disagree": 0}, "on_each_pair's_order": {"agree": 1, "disagree": 0}, "mean_difference": 0.17, "mean_absolute_difference_as_percent_of_the_mean_size": 10.8, "mean_absolute_difference_in_changes_between_members_as_percent_of_their_mean_size": 7.7}}}, {"quantity": "the reaction energy, in eV", "methods_and_checks": [{"for": ["HF", "H₂O"], "about": "Plane-wave PAW DFT on slabs in VASP 6.6.1, with no zero-point terms. A learned potential proposed the structures, r²SCAN+rVV10 converged them, and any other method is a single point on those. Where 17 saddles from the same search were set against experiments, mostly for small molecules on silicon and metals, r²SCAN+rVV10's energy from the gas was off by 0.38 eV on average (70% of their mean size), and too low in 16. Against seven measured activation energies of eliminations from silanes, halodisilanes and germanes in the gas, r²SCAN+rVV10 with zero-point terms was off by 0.18 eV on average (8%), and missed our mark on the changes between like reactions (0.28 eV off, or about 100% of their mean size). On those molecules ωB97M-V (7%) and CCSD(T) (5%) met our marks. The highest step of one atom's removal didn't predict the measured activation energies of eight whole etches of Si and SiO₂, and missed our mark. Three of those, all by halogens or their atoms, had a stage for which no path to a stable product was found, and the other five were off by 0.8 eV on average (about 80%). These checks, and any counts of repeated searches, are from calculations in our DFT code, another code. The quickest 26 of 28 steps that were searched afresh in both codes had the same sort of outcome, though in one a search found only a part of the path. Their r²SCAN+rVV10 barriers and other energies differed by a mean 0.018 eV (under 2%), and by at most 0.05 eV but for two reaction energies (0.13 and 0.28 eV), whose searches probably found different products. The other 2 weren't compared. RPBE has no dispersion term, so can put a state that dispersion binds, as it does a large adsorbed molecule, far too high. The methods' agreement is therefore also counted without it. A value “on a cluster” is a hybrid's on the slab, corrected to the named method on a cluster that is cut from it, and so isn't independent of that hybrid's. A relay comes back unchanged, so it can't change this energy. Any differences here only show which forms of the surface and the product each case's search found."}, {"for": ["none"], "about": "Plane-wave PAW DFT on slabs in VASP 6.6.1, with no zero-point terms. A learned potential proposed the structures, r²SCAN+rVV10 converged them, and any other method is a single point on those. Where 17 saddles from the same search were set against experiments, mostly for small molecules on silicon and metals, r²SCAN+rVV10's energy from the gas was off by 0.38 eV on average (70% of their mean size), and too low in 16. Against seven measured activation energies of eliminations from silanes, halodisilanes and germanes in the gas, r²SCAN+rVV10 with zero-point terms was off by 0.18 eV on average (8%), and missed our mark on the changes between like reactions (0.28 eV off, or about 100% of their mean size). On those molecules ωB97M-V (7%) and CCSD(T) (5%) met our marks. The highest step of one atom's removal didn't predict the measured activation energies of eight whole etches of Si and SiO₂, and missed our mark. Three of those, all by halogens or their atoms, had a stage for which no path to a stable product was found, and the other five were off by 0.8 eV on average (about 80%). These checks, and any counts of repeated searches, are from calculations in our DFT code, another code. The quickest 26 of 28 steps that were searched afresh in both codes had the same sort of outcome, though in one a search found only a part of the path. Their r²SCAN+rVV10 barriers and other energies differed by a mean 0.018 eV (under 2%), and by at most 0.05 eV but for two reaction energies (0.13 and 0.28 eV), whose searches probably found different products. The other 2 weren't compared. RPBE has no dispersion term, so can put a state that dispersion binds, as it does a large adsorbed molecule, far too high. The methods' agreement is therefore also counted without it. A relay comes back unchanged, so it can't change this energy. Any differences here only show which forms of the surface and the product each case's search found."}], "members": [{"member": "HF", "note": "Its own record lists a doubt. It's to the lowest product found. The path's own is -1.54 eV in r²SCAN+rVV10.", "r²SCAN+rVV10": -1.57, "HSE06-D3(BJ)": -1.38, "rev-vdW-DF2": -1.4, "RPBE": -0.84}, {"member": "H₂O", "note": "Its own record lists a doubt. It's to the lowest product found. The path's own is -1.54 eV in r²SCAN+rVV10.", "r²SCAN+rVV10": -1.57, "HSE06-D3(BJ)": -1.38, "rev-vdW-DF2": -1.4, "RPBE": -0.84}, {"member": "none", "note": "It's to the lowest product found. The path's own is -1.50 eV in r²SCAN+rVV10.", "r²SCAN+rVV10": -1.57, "HSE06-D3(BJ)": -1.38, "rev-vdW-DF2": -1.4, "RPBE": -0.84}], "agreement": {"margin": 0.03, "all methods but RPBE": {"on_each_member's_sign": {"agree": 3, "disagree": 0}, "on_each_pair's_order": {"agree": 0, "disagree": 0, "too_close_to_tell": 3}}, "all methods": {"on_each_member's_sign": {"agree": 3, "disagree": 0}, "on_each_pair's_order": {"agree": 0, "disagree": 0, "too_close_to_tell": 3}}, "HSE06-D3(BJ) against r²SCAN+rVV10": {"on_each_member's_sign": {"agree": 3, "disagree": 0}, "on_each_pair's_order": {"agree": 0, "disagree": 0, "too_close_to_tell": 3}, "mean_difference": 0.19, "mean_absolute_difference_as_percent_of_the_mean_size": 12.1, "mean_absolute_difference_in_changes_between_members_as_percent_of_their_mean_size": null}, "rev-vdW-DF2 against r²SCAN+rVV10": {"on_each_member's_sign": {"agree": 3, "disagree": 0}, "on_each_pair's_order": {"agree": 0, "disagree": 0, "too_close_to_tell": 3}, "mean_difference": 0.17, "mean_absolute_difference_as_percent_of_the_mean_size": 10.8, "mean_absolute_difference_in_changes_between_members_as_percent_of_their_mean_size": null}, "RPBE against r²SCAN+rVV10": {"on_each_member's_sign": {"agree": 3, "disagree": 0}, "on_each_pair's_order": {"agree": 0, "disagree": 0, "too_close_to_tell": 3}, "mean_difference": 0.73, "mean_absolute_difference_as_percent_of_the_mean_size": 46.5, "mean_absolute_difference_in_changes_between_members_as_percent_of_their_mean_size": null}}}]}